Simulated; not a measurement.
{"formula": "La2Rh3Sb2", "space_group": "I2_13", "property": "optical response and colour of a metal", "method": {"name": "r²SCAN", "program": "dft", "known_error": "In our tests on 21 metals, its reflectance near 633 nm missed the measured one by 4 percentage points in the median, but by 19 to 28 in copper, TiN and AuAl₂, and in an earlier test by 38 in VN."}, "notes": ["The spectrum is that of independent particles, without local fields or spin–orbit coupling. The free electrons' damping isn't calculated, but taken as 0.1 eV. The transitions between bands are smeared by 0.1 eV, and their lifetimes, which would smooth peaks and dips, are left out.", "A reflectance is a flat surface's at normal incidence, and the colour is that of its mirror reflection in daylight. They and ε are means over polarisations. The film is free-standing and has that mean ε, and the sunlight is AM1.5G. The sphere is far smaller than the wavelength, and a value for a range is a mean over photon energy.", "r²SCAN misplaces the f levels of La, so the transitions from or to them are unreliable.", "The lowest plasmon is taken as the first energy at which ε₁ rises through zero with an ε₂ under 2, or under 5 if that zero is sharp. The strongest peak of energy loss can lie far higher. Over 8 eV ε₁ often grazes zero, so the plasmon can be many eV wide, and another zero could have counted. Its energy hasn't been tested against measurement."], "values": {"unscreened_plasma_energy_of_free_electrons_eV": 1.51, "lowest_plasmon_eV": 12.41, "interband_onset_eV": null, "reflectance_percent": {"450 nm": 40, "550 nm": 45, "633 nm": 48, "650 nm": 49}, "permittivity_at_633_nm": {"ε1": 1.1, "ε2": 15}, "interband_ε2": {"0.5 eV": 50, "0.75 eV": 40, "1 eV": 30, "1.25 eV": 21, "1.5 eV": 21, "2 eV": 14, "3 eV": 12, "5 eV": 8.3}, "colour_CIELAB": {"L*": 72, "a*": 2, "b*": 4, "C*": 5}, "sunlight_absorbed_by_an_opaque_piece_percent": 50, "daylight_through_a_10_nm_film_percent": 33, "absorption_of_a_small_sphere_in_water_um2_per_um3": {"400 to 700 nm": 16, "700 to 1350 nm": 6.1}, "mean_interband_ε2_from_800_to_2500_nm": 31}, "structure": {"cell": {"a": 8.726}, "sites": [["La", "8a", 0.0046, 0.0046, 0.0046], ["Rh", "12b", 0.2226, 0, 0.25], ["Sb", "8a", 0.2882, 0.2882, 0.2882]], "relaxed_in": "r²SCAN", "starting_structure": "a calculated one from the Alexandria database"}, "ground_state": {"method": "r²SCAN", "program": "dft", "energy_above_hull_meV_per_atom": 24, "magnetic_order": "none"}, "notes_on_the_results": {"notes": ["The mean ε₁ first rises through zero at 0.54 eV, but with an ε₂ of 47 that is too damped to count as a plasmon. The lowest zero that is sharp, or has little loss, is the plasmon at 12.41 eV.", "The mean ε₂ of the transitions between bands is already over 1 at 0.3 eV, the lowest energy that is looked at, so no onset is given. A clear window, in which it stays under 1 just above the plasmon, is looked for only where the plasmon lies under 5 eV.", "The absorption of a small sphere of it in water has no strong, clear peak between 0.5 and 5 eV, but rises to 54 μm² per μm³ by 5 eV. The sphere's plasmon needs ε₁ near −3.5 and a small ε₂."]}, "run_times": {"this_property": ["r²SCAN single point with independent-particle optics (14 atoms, 6×6×6 k-mesh, 277 bands, k·p interpolation between the k-points): 4.4 min on 4 vCPUs (AMD EPYC)."]}}